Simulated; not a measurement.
{"formula": "CaMgPt2Ga2", "space_group": "P-3m1", "property": "electric field gradients and quadrupole couplings", "method": {"name": "r²SCAN", "program": "dft", "known_error": "These runs use's own PAW data, which differ from the ground state's."}, "notes": ["The gradients are for atoms at rest. Vzz is the tensor's principal value of largest size. A coupling is the size of eQVzz/h, for the isotope's tabulated quadrupole moment Q (Stone, IAEA, INDC(NDS)-0833, 2021).", "Spin–orbit coupling is left out, which can move the gradients at and beside Pt. In our tests it moved some heavy elements' by next to nothing, and Bi's in Bi₂Se₃ by over half.", "We haven't compared a gradient at Pt with measurement, so the known error doesn't cover it."], "caution": "Some of these results are doubtful; see the notes after them.", "structure": {"cell": {"a": 4.347, "c": 6.921}, "sites": [["Ca", "1a", 0, 0, 0], ["Mg", "1b", 0, 0, 0.5], ["Pt", "2d", "1/3", "2/3", 0.3041], ["Ga", "2d", "1/3", "2/3", 0.7014]], "relaxed_in": "r²SCAN", "starting_structure": "a calculated one from the Alexandria database"}, "values": {"sites": {"Ca": {"Vzz_1e21_V_per_m2": -1.41, "asymmetry": 0.0, "isotope": "43Ca", "quadrupole_coupling_size_MHz": 1.39, "highest_NQR_line_MHz": 0.298}, "Mg": {"Vzz_1e21_V_per_m2": 0.74, "asymmetry": 0.0, "isotope": "25Mg", "quadrupole_coupling_size_MHz": 3.58, "highest_NQR_line_MHz": 1.07}, "Pt": {"Vzz_1e21_V_per_m2": 16.0, "asymmetry": 0.0, "Vzz_axis": "along c (towards a neighbouring Ga)"}, "Ga": {"Vzz_1e21_V_per_m2": 9.83, "asymmetry": 0.0, "isotope": "69Ga", "quadrupole_coupling_size_MHz": 40.6, "highest_NQR_line_MHz": 20.3}}}, "ground_state": {"method": "r²SCAN", "program": "dft", "energy_above_hull_meV_per_atom": 0, "magnetic_order": "none"}, "notes_on_the_results": {"notes": ["By Löwdin's projections in the DFT code, Pt's d orbitals hold 9.15 electrons, and dxy + dx²−y² − (dxz + dyz)/2 − dz² is −0.07, with z along the axis of Vzz. These counts move charge from anions to cations, so they compare only between sites with like neighbours, and to about 0.03 electron. A positive imbalance makes Vzz more positive, but uneven p orbitals, which aren't counted, often outweigh it.", "The gradient at Pt is what is left of large parts that cancel.", "At Ca, Mg and Ga, a coarser mesh of k-points may change the gradient by up to a quarter, or by 0.04 × 10²¹ V/m² where it is small."]}, "run_times": {"this_property": ["r²SCAN single point with electric field gradients (6 atoms, 3,600 k-points): 1.7 min on 4 vCPUs (Intel Xeon).", "r²SCAN single point with electric field gradients on a coarser k-mesh as a check (6 atoms, 2,025 k-points): 75 s on 4 vCPUs (Intel Xeon).", "r²SCAN single point (6 atoms, 972 k-points): 18 s on 4 vCPUs (AMD EPYC).", "Together these used 13 vCPU-minutes."]}}